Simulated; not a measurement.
{"formula": "MgCdMnF6", "space_group": "P-31c", "property": "effective masses", "method": {"name": "r²SCAN+U without spin–orbit coupling or phonons, as the bare bands' conductivity masses, averaged over each edge's carriers at 300 K", "program": "The DFT code and BoltzTraP2 26.3.1"}, "notes": ["A carrier's mass is the harmonic mean over directions.", "The distance to the next band is the least at one k-point, among the states within 0.1 eV of the edge.", "The moments are held in their order, which a real crystal may have lost at 300 K. Another order, even of nearly the same energy, can halve or double a heavy mass.", "Values are capped at 50 mₑ. A heavier mass is only rough, and the interpolation's noise can make it far too light.", "These masses can depend strongly on the U, and with the same U two codes differed by a quarter in one of our tests. Real carriers in such a crystal may hop as small polarons, which are left out.", "The remaining notes are on the crystal's structure and ground state.", "In our tests on five chlorides and bromides, the gap in r²SCAN with a U was up to 1.5 eV too narrow. We have tested no fluoride, whose gap may be several eV too narrow.", "r²SCAN+U can choose the wrong magnetic order, or give one to a crystal that really has none."], "caution": "Some of these results are doubtful; see the notes after them.", "structure": {"cell": {"a": 5.416, "c": 8.965}, "sites": [["Mg", "2c", "1/3", "2/3", 0.25], ["Cd", "2d", "2/3", "1/3", 0.25], ["Mn", "2b", 0, 0, 0], ["F", "12i", 0.0343, 0.3502, 0.1286]], "relaxed_in": "r²SCAN+U (U = 1.7 eV on Mn)", "starting_structure": "a calculated one from the Alexandria database"}, "values": {"electron_mass_mₑ": 0.55, "electron_masses_by_direction_mₑ": {"in the ab plane": 0.53, "along c": 0.58}, "electron_density_of_states_mass_mₑ": 0.54, "effective_density_of_conduction_states_at_300_K_per_cm3": 1e+19, "conduction_bottom_at": "Γ", "distance_to_the_next_conduction_band_of_its_spin_eV": 1.49, "hole_mass_mₑ": "over 50", "hole_masses_by_direction_mₑ": {"in the ab plane": 37, "along c": "over 50"}, "hole_density_of_states_mass_mₑ": 33, "effective_density_of_valence_states_at_300_K_per_cm3": 4.7e+21, "valence_top_at": "Γ", "distance_to_the_next_valence_band_of_its_spin_eV": 0.0}, "ground_state": {"method": "r²SCAN+U", "program": "dft", "energy_above_hull_meV_per_atom": 53, "magnetic_order": "antiferromagnetic", "kind_of_order_is_decided_in_this_method": false}, "notes_on_the_results": {"notes": ["Holes, whose edge lies at Γ: 37.1 mₑ in the ab plane and 830 along c, with a harmonic mean of 55. Their density-of-states mass, with all bands and valleys, is 32.9 mₑ. Two bands of one spin meet at the edge, to within 5 meV.", "The remaining notes are on the crystal's structure and ground state.", "The magnetic order is undecided, since the lowest states are too close to rank with confidence.", "The gap depends on the order: in r²SCAN+U and on the same k-points, another state, with a net moment of 5.0 μB per formula unit, has a gap that is 0.27 eV narrower."], "on_the_method": {"known_error": "We have no test on magnets or on bands as narrow as its holes', whose masses depend strongly on the functional and the U, and whose real carriers often hop as small polarons."}}, "run_times": {"this_property": ["r²SCAN+U single point with band energies, 6 runs (18 atoms, 245 k-points, spin-polarised): from 10 s (bands at 1 k-point) to 50 s (bands at 320 k-points) on 16 vCPUs (Intel Xeon), summing to 2.9 min.", "BoltzTraP2, band interpolation and Boltzmann transport (18 atoms, 6 bands, 161 irreducible k-points): 6 s on 4 vCPUs (AMD EPYC).", "Together these used 46 vCPU-minutes."]}}